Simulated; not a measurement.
{"formula": "Sr2EuSe3", "space_group": "P-3m1", "property": "optical response and colour of a metal", "method": {"name": "r²SCAN+rVV10", "program": "dft", "known_error": "In our tests on 21 metals, its reflectance near 633 nm missed the measured one by 4 percentage points in the median, but by 19 to 28 in copper, TiN and AuAl₂, and in an earlier test by 38 in VN."}, "notes": ["The spectrum is that of independent particles, without local fields or spin–orbit coupling. The free electrons' damping isn't calculated, but taken as 0.1 eV. The transitions between bands are smeared by 0.1 eV, and their lifetimes, which would smooth peaks and dips, are left out.", "A reflectance is a flat surface's at normal incidence, and the colour is that of its mirror reflection in daylight. They and ε are means over polarisations. The film is free-standing and has that mean ε, and the sunlight is AM1.5G. The sphere is far smaller than the wavelength, and a value for a range is a mean over photon energy.", "These are the figures of the magnetic order that is given, and can change much with that order. The plasma energy and colour can be far off if the moments are false. r²SCAN+rVV10 misplaces the f levels of Eu, so the transitions from or to them are unreliable.", "The remaining notes are on the crystal's structure and ground state.", "r²SCAN can make the volume of a compound of divalent Eu 5% too small."], "caution": "Some of these results are doubtful; see the notes after them.", "values": {"unscreened_plasma_energy_of_free_electrons_eV": null, "polarisation_of_plasmon_and_onset": "none, as they are those of the mean ε", "lowest_plasmon_eV": null, "interband_onset_eV": null, "reflectance_percent": {"450 nm": 19, "550 nm": 17, "633 nm": 16, "650 nm": 16}, "permittivity_at_633_nm": {"ε1": 5.3, "ε2": 0.8}, "interband_ε2": {"0.5 eV": 3.2, "0.75 eV": 1.9, "1 eV": 1.2, "1.25 eV": 0.92, "1.5 eV": 1.0, "2 eV": 0.75, "3 eV": 0.63, "5 eV": 5.1}, "colour_CIELAB": {"L*": 48, "a*": 1, "b*": -5, "C*": 5}, "sunlight_absorbed_by_an_opaque_piece_percent": 83, "daylight_through_a_10_nm_film_percent": 88, "width_of_hyperbolic_range_eV": 0.0, "absorption_of_a_small_sphere_in_water_um2_per_um3": {"400 to 700 nm": 1.6, "700 to 1350 nm": 1.9}, "mean_interband_ε2_from_800_to_2500_nm": 1.5}, "structure": {"cell": {"a": 4.378, "c": 10.739}, "sites": [["Sr", "2d", "1/3", "2/3", 0.3315], ["Eu", "1a", 0, 0, 0], ["Se", "1b", 0, 0, 0.5], ["Se", "2d", "1/3", "2/3", 0.8379]], "relaxed_in": "r²SCAN+rVV10", "starting_structure": "a calculated one from the Open Quantum Materials Database"}, "ground_state": {"method": "r²SCAN+rVV10", "program": "dft", "energy_above_hull_meV_per_atom": 8, "magnetic_order": "ferromagnetic", "kind_of_order_is_decided_in_this_method": false}, "notes_on_the_results": {"notes": ["In this method it is a semimetal, whose few free carriers depend on how the Fermi level is smeared. Their plasma energy comes out about 0.4 eV (0.4 across c and 0.3 along c), which is too rough to count as a value, and the plasmon gets none either.", "Up to 8 eV, the mean ε₂ of the transitions between bands has a local peak of 7.4 at 6.3 eV. It is already over 1 at 0.3 eV, the lowest energy that is looked at, so no onset is given. But it falls under 1 higher up. Counting only energies below 5 eV, it stays there longest from 1.62 eV, and that stretch ends at 3.08 eV.", "Between 0.5 and 5 eV, a small sphere of it in water absorbs with its most prominent peak at 0.65 eV, where its cross-section for each volume is 2.4 μm² per μm³ and ε is 4.4 + 2.8i for the polarisation that absorbs most. By 5 eV that cross-section has risen further, to 27. The sphere's plasmon needs ε₁ near −3.5 and a small ε₂.", "The remaining notes are on the crystal's structure and ground state.", "The magnetic order is undecided, since the lowest states are too close to rank with confidence.", "r²SCAN puts europium's filled 4f states too high, which often closes a gap, and then makes its magnetic order unreliable. In that functional the crystal's electrons nearly fill whole bands, so the real one may well be a semiconductor.", "r²SCAN+rVV10 can choose the wrong magnetic order in a metal."]}, "run_times": {"this_property": ["r²SCAN+rVV10 single point with independent-particle optics (6 atoms, 576 k-points, 118 bands, k·p interpolation between the k-points, spin-polarised): 92 s on 16 vCPUs (Intel Xeon)."]}}